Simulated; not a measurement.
{"formula": "Mg2NiCr3S8", "space_group": "R-3m", "property": "orbital make-up of the electronic states", "method": {"name": "r²SCAN, with Löwdin's projections of the states", "program": "our DFT code", "known_error": "In our tests on 61 crystals, our DFT code and VASP agreed within 0.05 eV on a centre and 1 point on a share nine times in ten, but another choice of orbitals often changes a share by 10 to 60% of itself, and typically moves a centre by 0.1 eV, or by 0.3 for an early metal's d and 0.7 for a metal's p."}, "notes": ["Our DFT code projects the states on free atoms' orbitals, made orthogonal by Löwdin's method, and our own script averages over energy, so counts and shares are approximate.", "A shell's centre is the mean energy of the middle 80% of its filled states, over all its element's atoms, and its marks are the means around their 10% and 90% points. Its count includes its share of the bonds, so a formally empty shell has one too.", "Energies are from the Fermi level, and states are counted down to −12 eV, or −17 for Cr 3d and S 3p. A shell may have gaps between its marks, so its centre is a mean and needn't be a level. Weight in a distant band can pull a mark far out, and the centre too.", "Densities of states are of both spins, and are converged to about 5%, except beside narrow peaks and in dips. Those at the Fermi level are averaged over about 0.1 eV, so beside a steep edge they take in its tail.", "The rest of the states lies in shells that aren't named, such as most elements' outer s, or in no orbital, as between the atoms. Most metals' empty p shells aren't projected on, so their neighbours' counts and shares take in part of that weight.", "The remaining notes are on the crystal's structure and ground state.", "Without a U, r²SCAN can turn an insulating sulfide or selenide with moments into a metal, as r²SCAN did GaV₄S₈ in our tests, though most such metals had no gap in HSE06 either.", "r²SCAN can give a metal moments that are too large, or that the real one lacks, and can choose the wrong order."], "structure": {"cell": {"a": 7.156, "c": 17.491}, "sites": [["Mg", "6c", 0, 0, 0.3753], ["Ni", "3a", 0, 0, 0], ["Cr", "9d", 0.5, 0, 0.5], ["S", "6c", 0, 0, 0.2378], ["S", "18h", 0.1476, 0.8524, 0.0861]], "relaxed_in": "r²SCAN", "starting_structure": "a calculated one from the Materials Project"}, "values": {"filled_shells": {"Ni 3d": {"electrons_per_atom": 8.5, "centre_eV": -2.58, "lower_mark_eV": -4.4, "upper_mark_eV": -1.3}, "Cr 3d": {"electrons_per_atom": 4.7, "centre_eV": -2.29, "lower_mark_eV": -5.5, "upper_mark_eV": -0.9}, "S 3p": {"electrons_per_atom": 4.9, "centre_eV": -3.14, "lower_mark_eV": -5.1, "upper_mark_eV": -1.1}}, "states_at_the_fermi_level_per_eV_per_atom": 0.15, "mean_states_per_eV_per_atom_in_ranges_from_the_fermi_level": {"−1.5 to 0 eV": 0.63, "−0.3 to 0 eV": 0.11, "0 to 0.3 eV": 0.22, "0 to 1.5 eV": 0.14}, "shares_at_the_fermi_level_percent": {"S 3p": 62, "Ni 3d": 27, "Cr 3d": 5, "the rest": 5}, "states_at_the_fermi_level_per_eV_per_atom_of_its_element": {"Ni 3d": 0.59, "Cr 3d": 0.039, "S 3p": 0.17}}, "ground_state": {"method": "r²SCAN", "program": "our DFT code", "energy_above_hull_meV_per_atom": 51, "magnetic_order": "ferrimagnetic"}, "notes_on_the_results": {"notes": ["Within 1.5 eV of the Fermi level the density of states, per eV and atom and averaged over about 0.1 eV, is highest (1.41) at −1.35 eV. Within 1.5 eV of the Fermi level it is lowest (0.006) at +0.50 eV."]}, "run_times": {"this_property": ["Our DFT code, r²SCAN single point with density of states (14 atoms, 6×6×6 k-mesh, 11×11×11 k-mesh for the density of states, spin-polarised): 44 s on 16 vCPUs (AMD EPYC)."]}}